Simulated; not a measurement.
{"formula": "CaLaCo", "space_group": "Cmcm", "property": "magnetocrystalline anisotropy and orbital moments", "method": {"name": "r²SCAN with spin–orbit coupling, in the projected form, by second variation, summed by tetrahedra", "program": "dft", "known_error": "On 20 ferromagnetic metals in our tests, given their measured structures and orders, it had the measured easy direction for 16 and the anisotropy constant within a factor of two for 10, but another order can reverse its sign. r²SCAN has no unique form for spins that can tilt. On 60 random magnets with small cells, in the DFT code but with smearing, older PAW data and coarser k-meshes, the spin–orbit part in its multicollinear form, which we trust less, differed from the projected form's by a median of 21%, and had the other sign for 6. In the projected form, second variation came within 10% of self-consistent runs for 56 of the 58 of those that had both."}, "notes": ["The anisotropy is for 0 K, and includes the dipolar energy. We haven't tested the orbital moments against measurements.", "The remaining notes are on the crystal's structure and ground state.", "r²SCAN puts the magnetic metals Cr, Fe and Co too low in energy beside many of their compounds, so one that has been made can seem unstable, most of all where that element is among its competing phases.", "r²SCAN can give a metal moments that are too large, or that the real one lacks, and can choose the wrong order."], "caution": "The crystal's structure or ground state is in some doubt; see the notes after the results.", "values": {"anisotropy_constant_MJ_per_m3": 0.01, "anisotropy_energy_meV_per_magnetic_atom": 0.006, "hard_axis": "[1 −0.87 0]", "direction_is_clear_of_the_k_point_error": false, "orbital_moments_μB": {"spins along [1 0.04 0]": {"Co": 0.067}, "spins along c": {"Co": 0.066}}}, "structure": {"cell": {"a": 4.071, "b": 23.043, "c": 4.008}, "sites": [["Ca", "4c", 0, 0.1926, 0.25], ["La", "4c", 0, 0.4283, 0.25], ["Co", "4c", 0, 0.0226, 0.25]], "relaxed_in": "r²SCAN", "starting_structure": "a calculated one from the Alexandria database"}, "ground_state": {"method": "r²SCAN", "program": "dft", "energy_above_hull_meV_per_atom": 73, "magnetic_order": "antiferromagnetic"}, "notes_on_the_results": {"notes": ["In the calculated order, spins are parallel out to 4.01 Å, and opposed in all of the Co–Co pairs at 4.07 Å and in all at 4.66 Å. The real crystal's pattern can be another.", "Spin–orbit coupling is added to the collinear state by second variation. In r²SCAN the spin moments within atomic spheres are Ca ±0.07, Co ±1.57 μB.", "The easiest direction comes out as [1 0.04 0]. Spins along c cost 0.0060 meV per magnetic atom more, and along [1 −0.87 0], the hardest, 0.2268. The barrier between the first two is K = 0.0102 MJ/m³, to within about 0.0209 from the k-points and how they are summed. K is too near its error, so which direction is easier isn't settled. The order has less symmetry than the crystal, and this is for the domain whose spins are reversed by the shortest step along [1 −1 0] and kept by that along [110].", "In meV per magnetic atom, the energy along c less that along [1 0.04 0] is made of +0.060 from spin–orbit coupling in second variation with smearing, −0.025 from removing the smearing and −0.029 from the dipolar fields between the atoms (without a sample's shape). Half the change in each element's spin–orbit energy is Ca +0.003, La +0.039, Co +0.018. That splits what two elements cause together equally between them, and would add up to the first part if second order were exact.", "Orbital moments are means over a site's atoms, projected on orthogonalised (Löwdin) atomic orbitals, in second variation, and positive where parallel to the atom's spin.", "The dipolar part is summed over the spin density of the run without spin–orbit coupling. It leaves out each atom's field on itself, taking an atom to be all the points that lie nearest to it. With touching spheres as the atoms, it would be −0.0327 meV per magnetic atom, in place of −0.0294.", "In its projected form, r²SCAN sees the spin density only along the direction that is being tested, so a tilt of the spins away from that direction has no exchange field.", "The finest k-mesh has 960 points. The directions' energies are summed on it by tetrahedra, which have no smearing but converge more slowly with the k-mesh. The density, the spin and orbital moments and the elements' shares have a Gaussian smearing of 0.1 eV. The PAW data and the cutoff, of 561 eV, are the defaults of the DFT code.", "The remaining notes are on the crystal's structure and ground state.", "Another structure of this formula, one built by analogy with a form of NaLaCo, in space group P-3m1, lies 51 meV per atom below the crystal.", "In its magnetic order, a distortion strains the crystal by up to 0.4%, which is averaged out in the structure that is given."]}, "run_times": {"this_property": ["r²SCAN single point (12 atoms, 120 k-points, spin-polarised): 62 s on 8 vCPUs (Intel Xeon).", "NumPy and SciPy, dipolar sum over the spin density: 4 s on 8 vCPUs (Intel Xeon).", "r²SCAN single point with force-theorem magnetic anisotropy, continued from the converged state (12 atoms, 120 k-points, 960-point k-mesh for the non-self-consistent bands, spin-polarised): 7.1 min on 8 vCPUs (Intel Xeon).", "Together these used 66 vCPU-minutes."]}}